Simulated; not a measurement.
{"series": "Defects between the atoms in InP, at a charge of +1, as scatterers of heat", "what_changes": "the guest", "about": "These values are gathered from the members' own records, and the series may have further members that aren't given here. A pair of members is compared in the methods that have both. The methods disagree on it if two put it in opposite orders, each by more than any stated margin, and it's otherwise too close to tell if one is within that margin. Signs are counted likewise. A percentage is null where the mean size is within the margin. Agreement between methods doesn't show that they're right.", "quantities": [{"quantity": "the thermal resistivity that 1e20 defects per cm³ add at 300 K, in m K/kW", "methods_and_checks": ["Each value is from VASP's force constants in that method, our T-matrix for one defect, and phono3py's Boltzmann equation, with our own sum over the three lowest branches. HSE06 and PBEsol take part of their force constants from r²SCAN, so the three aren't independent. Scattering by free carriers is left out, and for dopants that give them the measured added resistivity is typically four times r²SCAN's. For other impurities r²SCAN's is typically off by a factor of 1.6, either way. Both missed our pass mark of 1.5. Defects nearly always lower the conductivity, so the tally of signs says little here."], "members": [{"member": "H", "note": "It's rough in every method, for a reason that its own record gives.", "r²SCAN": 30.5, "HSE06": 28.2, "PBEsol": 37.0}, {"member": "Li", "r²SCAN": 7.88, "HSE06": 6.77, "PBEsol": 8.72}, {"member": "B", "r²SCAN": 33.8, "HSE06": 30.6, "PBEsol": 36.0}, {"member": "Na", "r²SCAN": 13.1, "HSE06": 12.1, "PBEsol": 14.3}, {"member": "Ni", "r²SCAN": 23.0}, {"member": "Cu", "note": "It's rough in every method, for a reason that its own record gives. ", "r²SCAN": 22.6, "HSE06": 21.3, "PBEsol": 25.4}, {"member": "Au", "note": "It's rough in HSE06 and PBEsol, for a reason that its own record gives.", "r²SCAN": 47.8, "HSE06": 47.4, "PBEsol": 54.4}], "agreement": {"all methods": {"on_each_member's_sign": {"agree": 6, "disagree": 0}, "on_each_pair's_order": {"agree": 14, "disagree": 1}}, "HSE06 against r²SCAN": {"on_each_member's_sign": {"agree": 6, "disagree": 0}, "on_each_pair's_order": {"agree": 15, "disagree": 0}, "mean_difference": -1.55, "mean_absolute_difference_as_percent_of_the_mean_size": 6.0, "mean_absolute_difference_in_changes_between_members_as_percent_of_their_mean_size": 6.7}, "PBEsol against r²SCAN": {"on_each_member's_sign": {"agree": 6, "disagree": 0}, "on_each_pair's_order": {"agree": 14, "disagree": 1}, "mean_difference": 3.36, "mean_absolute_difference_as_percent_of_the_mean_size": 12.9, "mean_absolute_difference_in_changes_between_members_as_percent_of_their_mean_size": 16.8}}}, {"quantity": "the fall in the conductivity, as a mean over directions, at 300 K with 1e20 defects per cm³, in per cent", "methods_and_checks": ["Each value is from VASP's force constants in that method, our T-matrix for one defect, and phono3py's Boltzmann equation, with our own sum over the three lowest branches. HSE06 and PBEsol take part of their force constants from r²SCAN, so the three aren't independent. Scattering by free carriers is left out, and for dopants that give them the measured added resistivity is typically four times r²SCAN's. For other impurities r²SCAN's is typically off by a factor of 1.6, either way. Both missed our pass mark of 1.5. Defects nearly always lower the conductivity, so the tally of signs says little here."], "members": [{"member": "H", "note": "It's rough in every method, for a reason that its own record gives.", "r²SCAN": 65.9, "HSE06": 66.4, "PBEsol": 66.0}, {"member": "Li", "r²SCAN": 33.3, "HSE06": 32.2, "PBEsol": 31.4}, {"member": "B", "r²SCAN": 68.2, "HSE06": 68.2, "PBEsol": 65.4}, {"member": "Na", "r²SCAN": 45.3, "HSE06": 45.8, "PBEsol": 42.9}, {"member": "Ni", "r²SCAN": 59.3}, {"member": "Cu", "note": "It's rough in every method, for a reason that its own record gives. ", "r²SCAN": 59.0, "HSE06": 59.9, "PBEsol": 57.1}, {"member": "Au", "note": "It's rough in HSE06 and PBEsol, for a reason that its own record gives.", "r²SCAN": 75.2, "HSE06": 76.9, "PBEsol": 74.0}], "agreement": {"margin": 1.0, "all methods": {"on_each_member's_sign": {"agree": 6, "disagree": 0}, "on_each_pair's_order": {"agree": 14, "disagree": 0, "too_close_to_tell": 1}}, "HSE06 against r²SCAN": {"on_each_member's_sign": {"agree": 6, "disagree": 0}, "on_each_pair's_order": {"agree": 15, "disagree": 0}, "mean_difference": 0.417, "mean_absolute_difference_as_percent_of_the_mean_size": 1.4, "mean_absolute_difference_in_changes_between_members_as_percent_of_their_mean_size": 5.9}, "PBEsol against r²SCAN": {"on_each_member's_sign": {"agree": 6, "disagree": 0}, "on_each_pair's_order": {"agree": 14, "disagree": 0, "too_close_to_tell": 1}, "mean_difference": -1.68, "mean_absolute_difference_as_percent_of_the_mean_size": 3.0, "mean_absolute_difference_in_changes_between_members_as_percent_of_their_mean_size": 6.3}}}]}